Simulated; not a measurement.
{"title": "Sc dissolved in PtAl₂", "series": ["Guests in PtAl₂, on the Al site", "Guests in PtAl₂, on the Pt site", "Sc in intermetallic compounds, on a host atom's site"], "method": "Plane-wave PAW DFT in our DFT code, in a neutral periodic cell of the ideal crystal, of fixed size, at 0 K, with no zero-point energy or spin–orbit coupling. The learned potential PET-OMat-S 1.0 proposed starting structures, and gives none of the values. r²SCAN relaxed them with quicker settings: a 2×2×2 k-mesh, a smearing of 0.2 eV, coarser grids, larger cores for a host's late metals, and plane waves that fade out around 390 eV. r²SCAN's energies are single points at those structures, on a 6×6×6 mesh (interpolated from a coarser one) with that cutoff at 570 eV and a search for lower electronic and magnetic states, and are extrapolated from a smearing of 0.1 eV to none. PBEsol, RPBE and optB86b-vdW gave single points on the coarse mesh, with spin only where r²SCAN has moments and with those structures stretched to each one's own lattice, and take r²SCAN's correction for the mesh.", "definitions": "A solution energy is that of putting one guest atom in the crystal, and is positive where that costs energy. The guest comes from hexagonal close-packed Sc. A removed host atom goes to a reservoir at either of two limits. Each is where the host meets that pure element (face-centred cubic Pt; face-centred cubic Al) or, if that comes first, where the other element's vacancies cost nothing. Each method has its own limits, which are named as in r²SCAN. These are outer bounds, which ignore antisites, the host's other compounds and any that the guest would form. A relaxation volume is by how much the defect would swell a free crystal, from the cell's pressure. The strain energy is roughly what that swelling would take off the solution energy, and hasn't been taken off. A route's highest saddle includes the making of any vacancy, and so is its activation energy in equilibrium, along its easiest direction. Routes and sites that aren't listed aren't compared, and may be lower.", "known_errors": "These solution energies haven't been checked against measurements. In compounds, activation energies were on average 51% off the measured ones, and 9 of 10 were too high. That misses our mark for the values. In tests, a final mesh 1.6 times as dense moved 9 solution energies by 0.03 eV on average (0.9% of their size, and 0.06 eV at most). Cells of twice the size moved 15 solution energies by 0.05 eV on average (1.4% of their size, and 0.19 eV at most). VASP in our DFT code's place moved 9 solution energies by 0.01 eV on average (0.3% of their size, and 0.03 eV at most).", "host": {"name": "PtAl₂", "structure": "fluorite", "space_group": "Fm-3m (225)", "r²SCAN lattice constants, Å": [5.906, 5.906, 5.906], "r²SCAN bulk modulus, GPa": 141, "supercell": "96 sites, at least 11.81 Å from their images", "formation energy, eV per atom": {"r²SCAN": -0.97, "PBEsol": -0.87, "RPBE": -0.88, "optB86b-vdW": -0.88}, "r²SCAN mean Bader charges, e": {"Pt": -4.03, "Al": 2.02}, "r²SCAN chemical potentials, in eV from the pure elements'": {"Pt-rich": {"Pt": 0.0, "Al": -1.45}, "Al-rich": {"Pt": -2.9, "Al": 0.0}}}, "sites": {"on the Pt site": {"solution energy, eV": {"against pure Pt": {"r²SCAN": 4.26, "PBEsol": 4.0, "RPBE": 3.94, "optB86b-vdW": 4.0}, "Pt-rich": {"r²SCAN": 4.26, "PBEsol": 4.0, "RPBE": 3.94, "optB86b-vdW": 4.0}, "Al-rich": {"r²SCAN": 1.36, "PBEsol": 1.4, "RPBE": 1.3, "optB86b-vdW": 1.34}}, "agreement": "r²SCAN, PBEsol, RPBE and optB86b-vdW put its value against pure Pt from 3.94 to 4.26 eV, a spread of 8% of r²SCAN's value.", "in r²SCAN": {"guest's nearest atoms' distances, Å": {"Al": [2.83, 2.84, 2.87, 2.88, 2.9, 2.9, 3.08, 3.11], "Pt": [3.33]}, "guest's Bader charge, e": 1.28, "guest's Bader volume, Å³": 13.9, "guest's moment, μB": 0.0, "relaxation volume, Å³": 11.2, "those distances in the perfect crystal, Å": {"Al": [2.56, 2.56, 2.56, 2.56, 2.56, 2.56, 2.56, 2.56]}, "guest's distance from the site, Å": 0.89, "largest move of a host atom, Å": 1.0, "strain energy of the fixed cell, eV": 0.03, "atoms around the guest (x y z from it, Å)": "Al -2.06 -1.37 -1.37; Al 2.00 -1.43 -1.43; Al 1.51 2.27 -0.91; Al 1.51 -0.92 2.27; Al -1.61 2.24 -0.90; Al -1.60 -0.90 2.24; Al 1.36 1.95 1.96; Al -1.46 1.94 1.95; Pt -0.06 -2.35 -2.35"}}, "on the Al site": {"solution energy, eV": {"against pure Al": {"r²SCAN": -0.08, "PBEsol": -0.03, "RPBE": -0.03, "optB86b-vdW": -0.06}, "Pt-rich": {"r²SCAN": -1.53, "PBEsol": -1.33, "RPBE": -1.35, "optB86b-vdW": -1.39}, "Al-rich": {"r²SCAN": -0.08, "PBEsol": -0.03, "RPBE": -0.03, "optB86b-vdW": -0.06}}, "agreement": "r²SCAN, PBEsol, RPBE and optB86b-vdW put its value against pure Al from -0.08 to -0.03 eV, a spread of 62% of r²SCAN's value.", "in r²SCAN": {"guest's nearest atoms' distances, Å": {"Pt": [2.63, 2.63, 2.63, 2.63], "Al": [3.03, 3.03, 3.03, 3.03, 3.03, 3.03]}, "guest's Bader charge, e": 1.61, "guest's Bader volume, Å³": 10.8, "guest's moment, μB": 0.0, "relaxation volume, Å³": 7.5, "those distances in the perfect crystal, Å": {"Pt": [2.56, 2.56, 2.56, 2.56], "Al": [2.95, 2.95, 2.95, 2.95, 2.95, 2.95]}, "guest's distance from the site, Å": 0.0, "largest move of a host atom, Å": 0.08, "strain energy of the fixed cell, eV": 0.02, "atoms around the guest (x y z from it, Å)": "Pt 1.52 -1.52 -1.52; Pt -1.52 -1.52 1.52; Pt -1.52 1.52 -1.52; Pt 1.52 1.52 1.52; Al 0.00 -3.03 0.00; Al 0.00 0.00 -3.03; Al -3.03 0.00 0.00; Al 3.03 0.00 0.00; Al 0.00 3.03 0.00; Al 0.00 0.00 3.03"}}}, "compared": {"Pt-rich": {"lowest of these sites": {"r²SCAN": "Al site", "PBEsol": "Al site", "RPBE": "Al site", "optB86b-vdW": "Al site"}, "each route's highest saddle over the guest on its lowest site, eV": {"by Al vacancies": {"r²SCAN": 1.84, "PBEsol": 1.96, "RPBE": 1.52, "optB86b-vdW": 1.76}}}, "Al-rich": {"lowest of these sites": {"r²SCAN": "Al site", "PBEsol": "Al site", "RPBE": "Al site", "optB86b-vdW": "Al site"}, "each route's highest saddle over the guest on its lowest site, eV": {"by Al vacancies": {"r²SCAN": 3.29, "PBEsol": 3.26, "RPBE": 2.84, "optB86b-vdW": 3.09}}}}, "run_times": ["r²SCAN relaxation of the perfect supercell, in our DFT code (96 atoms): 54 s on 16 vCPUs (Intel Xeon).", "r²SCAN single points at the full cutoff, on the fine mesh with a search for lower electronic states, and on the coarse mesh, in our DFT code, 3 runs (96 atoms): 28 to 31 s each on one H100.", "single points in PBEsol, RPBE, optB86b-vdW, in our DFT code, 3 runs (96 atoms): 11 to 16 s each on one H100.", "relaxations of a reference crystal or molecule in each functional, in our DFT code, 8 runs (1 to 3 atoms): 6 to 34 s each on 8 vCPUs (AMD EPYC).", "a search for single sites' forms with the learned potential PET-OMat-S 1.0, which only proposes structures, 2 runs (96 atoms): 32 to 84 s each on 4 vCPUs (AMD EPYC, Intel Xeon).", "r²SCAN relaxations of one site, in our DFT code, 2 runs (96 atoms): 32 to 104 s each on 8 vCPUs (AMD EPYC 9755)."]}